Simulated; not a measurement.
{"formula": "ScCuSi2", "space_group": "Cmcm", "property": "electric field gradients and quadrupole couplings", "method": {"name": "r²SCAN", "program": "dft", "known_error": "In our tests on 74 crystals, 83 quadrupole couplings of various elements lay typically 10% from the measured ones, and within 25% four times in five, though small ones can be far off."}, "notes": ["The gradients are for atoms at rest. Vzz is the tensor's principal value of largest size. A coupling is the size of eQVzz/h, for the isotope's tabulated quadrupole moment Q (Stone, IAEA, INDC(NDS)-0833, 2021). A site's number counts its element's sites in the structure's order."], "caution": "Some of these results are doubtful; see the notes after them.", "values": {"sites": {"Sc": {"Vzz_1e21_V_per_m2": 1.31, "asymmetry": 0.13, "isotope": "45Sc", "quadrupole_coupling_size_MHz": 6.95, "highest_NQR_line_MHz": 1.49}, "Cu": {"Vzz_1e21_V_per_m2": -1.06, "asymmetry": 0.94, "Vzz_axis": "along b (towards a neighbouring Si)", "isotope": "63Cu", "quadrupole_coupling_size_MHz": 5.66, "highest_NQR_line_MHz": 3.22}, "Si1": {"Vzz_1e21_V_per_m2": -1.86, "asymmetry": 0.99}, "Si2": {"Vzz_1e21_V_per_m2": -3.18, "asymmetry": 0.2}}}, "structure": {"cell": {"a": 3.739, "b": 16.898, "c": 3.885}, "sites": [["Sc", "4c", 0, 0.0959, 0.25], ["Cu", "4c", 0, 0.3315, 0.25], ["Si", "4c", 0, 0.4635, 0.25], ["Si", "4c", 0, 0.7478, 0.25]], "relaxed_in": "r²SCAN", "starting_structure": "a calculated one from the Open Quantum Materials Database"}, "ground_state": {"method": "r²SCAN", "program": "dft", "energy_above_hull_meV_per_atom": 88, "magnetic_order": "none"}, "notes_on_the_results": {"notes": ["By Löwdin's projections, Cu's d orbitals hold 9.66 electrons, and dxy + dx²−y² − (dxz + dyz)/2 − dz² is +0.02, with z along the axis of Vzz. These counts move charge from anions to cations, so they compare only between sites with like neighbours, and to about 0.03 electron. A positive imbalance makes Vzz more positive, but uneven p orbitals, which aren't counted, often outweigh it.", "At Sc, Si1 and Si2, a coarser mesh of k-points may change the gradient by up to a quarter, or by 0.04 × 10²¹ V/m² where it is small.", "Where the asymmetry is near 1, Vzz's sign and axis say little."]}, "run_times": {"this_property": ["r²SCAN single point with electric field gradients, 2 runs (8 atoms): 7 s (1,600 k-points) and 19 s (3,250 k-points) on 16 vCPUs.", "r²SCAN single point (8 atoms, 720 k-points): 32 s on 4 vCPUs (Intel Xeon).", "Together these used 9.1 vCPU-minutes."]}}